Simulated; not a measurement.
{"formula": "K2PuCl5", "space_group": "Pnma", "property": "magnetic ground state among collinear orders", "method": {"name": "r²SCAN+rVV10", "program": "dft", "known_error": "On compounds of Ce, Yb and the actinides in our tests, it told rightly whether a magnet has a net moment or is an antiferromagnet in 29 of 41, and gave moments to 30 of 43 that have no magnetic order."}, "notes": ["The moments are spins alone, and a site's is that within a sphere whose radius is about 0.4 of its atom's shortest bond.", "The values with spin–orbit coupling rest on a further run, with no atom moved and the spins started along c. All the others leave it out.", "A partly filled 5f shell has several states in r²SCAN, and a calculation can end in one that is up to 0.1 eV per atom above the lowest, with another gap and another ranking of the magnetic orders.", "The moments on plutonium are the spins alone, without the orbital moment, which opposes the spin and is usually as large or larger. The real moments on plutonium, and their order, may be quite different, or they may vanish. With five 5f electrons plutonium's real moment is about 1 μB at most, and with six it is zero, so a larger spin here doesn't mean a larger real moment.", "r²SCAN puts the filled 5f levels of plutonium too high and the empty ones too low, so the real gap may be much wider than r²SCAN's, as it was by 1.5 to 2 eV in our tests of three dioxides.", "With spin–orbit coupling a gap in r²SCAN+rVV10 is usually too narrow, so it needn't be nearer the real one than the gap without."], "caution": "Some of these results are doubtful; see the notes after them.", "structure": {"cell": {"a": 12.495, "b": 8.747, "c": 7.839}, "sites": [["K", "8d", 0.1699, 0.0065, 0.0574], ["Pu", "4c", 0.0041, 0.25, 0.5703], ["Cl", "4c", 0.0063, 0.25, 0.928], ["Cl", "4c", 0.1851, 0.25, 0.3736], ["Cl", "4c", 0.2921, 0.25, 0.8376], ["Cl", "8d", 0.0778, 0.5413, 0.6706]], "relaxed_in": "r²SCAN+rVV10", "starting_structure": "a measured one from the Crystallography Open Database"}, "values": {"magnetic_order": "ferromagnetic", "kind_of_order_is_decided_in_this_method": false, "net_moment_μB_per_formula_unit": 5.0, "magnetisation_T": 0.27, "site_moments_μB": {"Pu": 4.72}, "with_spin_orbit": {"sizes_of_spin_moments_μB": {"Pu": 4.56}, "net_spin_moment_μB_per_formula_unit": 4.86}, "without_it_on_the_same_k_points": {"sizes_of_spin_moments_μB": {"Pu": 4.72}, "net_spin_moment_μB_per_formula_unit": 5.0}, "list_of_orders": [{"order": "parallel spins", "energy_meV_per_magnetic_atom": 0}, {"order": "spins opposed in none of the Pu–Pu pairs at 4.51 Å and half at 6.85 Å", "energy_meV_per_magnetic_atom": 0.2}, {"order": "spins opposed in none of the Pu–Pu pairs at 4.51 Å and all at 6.85 Å", "energy_meV_per_magnetic_atom": 0.3}, {"order": "spins opposed in half of the Pu–Pu pairs at 4.51 Å and none at 6.85 Å", "energy_meV_per_magnetic_atom": 0.8}, {"order": "spins opposed in all of the Pu–Pu pairs at 4.51 Å and none at 6.85 Å", "energy_meV_per_magnetic_atom": 1.2}]}, "ground_state": {"method": "r²SCAN+rVV10", "program": "dft", "energy_above_hull_meV_per_atom": 0}, "notes_on_the_results": {"notes": ["By their coarse meshes of k-points, the list's energies can be several meV off.", "The magnetic order is undecided, since the lowest states are too close to rank with confidence. One of them has opposed spins and no net moment, and the values are for another.", "This is the lowest state found from nine collinear starts. The list's distances and energies, per Pu, are from rougher runs with fewer k-points, on the structure relaxed from parallel spins. In the rougher runs, an opposed order at +1.5 meV per Pu has a gap in r²SCAN+rVV10 that is 0.10 eV wider than parallel spins'. The list leaves out further states, from +0.9 up.", "The ground state's band edges weren't searched for again with spin–orbit coupling, so its gap with that may be too wide."]}}